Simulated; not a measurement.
{"subject": "Si₃Ge with N on 12.5% of the Ge sites (1.5×10²¹ cm⁻³)", "series": ["Dopants on 12.5% of the Ge sites of Si₃Ge (1.5×10²¹ cm⁻³)", "N on Ge in Si₃Ge"], "host": {"name": "Si₃Ge", "space_group": "P-4m2", "conventional_vectors_ang": {"a": [0.0, -3.886, 0.0], "b": [3.886, 0.0, 0.0], "c": [0.0, 0.0, 5.493]}, "about": "Its lattice was relaxed beforehand in our DFT code, with r²SCAN. It's an ordered model of an alloy whose real crystals are usually disordered.", "conduction_edge_at": "M", "valence_edge_at": "Γ"}, "cell": {"about": "One neutral dopant in a periodic cell with the undoped lattice, so the dopants form an ordered array, all of them substitutional, with no pairs, clusters or compensating defects. It doesn't show whether so much can be dissolved, or how much of it would be active in a real sample. In particular, one neutral dopant can't form a negative DX centre by taking another's electron.", "formula": "Ge7Si24N", "nearest_dopants_apart_ang": 9.5, "vectors_ang": [[0.0, 7.771, 5.493], [7.771, 0.0, -5.493], [0.0, 7.771, -5.493]]}, "structure": {"method": "r²SCAN in VASP 6.6.1 (our patched build), on a k-mesh of 3×3×3, through Γ, with our own optimiser. PBEsol first relaxed 6 starts with no symmetry in a cell of 64 atoms: the dopant on its site, with its neighbours moved out or in, with a bond broken in either of two ways, and shaken. r²SCAN then relaxed the lowest few there, each with the symmetry that it nearly had, and the best once more with no symmetry and a bond stretched. The lowest, and up to three others that might be lower at this concentration, were then relaxed in this cell. A form with less symmetry is taken only if it's lower by about 0.03 eV. In r²SCAN, a dopant whose valence differs from the replaced atom's began with a moment, and unless one is given lost it, or was lower without it. A hybrid's own relaxation, which wasn't run, might trap a carrier that this leaves free.", "site": "Ge site, beside 4 Si", "point_group": "m", "keeps_the_site's_symmetry": false, "dopant's_move_ang": 0.57, "bonds_ang": ["Si 1.854", "Si 1.854", "Si 1.860", "Si 3.108"], "moment_bohr_magnetons": 1.0, "the_replaced_atom's_bonds_ang": ["Si 2.396", "Si 2.396", "Si 2.396", "Si 2.396"], "atoms_near_the_dopant_ang": ["N 0.000 0.000 0.000", "Si -1.587 -0.338 -0.898", "Si 1.587 -0.338 -0.898", "Si 0.000 1.230 1.395", "Si 0.000 -2.505 1.840", "Si -1.910 1.486 -2.381", "Si 1.910 1.486 -2.381", "Ge 0.000 3.389 0.327", "Si -1.858 -2.329 -2.323", "Si 1.858 -2.329 -2.323", "Ge 3.742 -0.442 0.343", "Ge -3.742 -0.442 0.343", "Si 1.889 1.414 2.969", "Si -1.889 1.414 2.969", "Si 0.000 1.487 -3.760", "Si -1.953 3.431 -1.053", "Si 1.953 3.431 -1.053"], "other_forms": [{"energy_over_it_eV": 0.23, "site": "Ge site, beside 4 Si", "point_group": "-42m", "keeps_the_site's_symmetry": true, "dopant's_move_ang": 0.0, "bonds_ang": ["Si 2.046", "Si 2.046", "Si 2.046", "Si 2.046"]}], "notes": ["Another site or form lies close, and the other methods might prefer it."]}, "lattice_strain": {"method": "r²SCAN in VASP 6.6.1 (our patched build): the doped cell's stress, less the undoped cell's and corrected for the plane waves' cutoff and the forces left on its atoms, over the host's stiffness. This is the strain that would free the cell, to first order, averaged over the dopant's orientations. It includes the free carriers' own effect. The bands below are at the undoped lattice, and the gap's further change is the undoped host's under this strain, in r²SCAN.", "known_error": "Against measured lattices, for 17 dopants in Si, Ge, diamond, GaAs, GaSb and two oxides, the median error in the strain over the dopants' density was 0.25 Å³, or 9%, with every sign right, which passed our check. In those oxides, Nb's in SrTiO₃ was 1% too large, and Sn's in In₂O₃ 37% too small. It has no layered host.", "mean_linear_strain_percent": -1.025, "by_axis_percent": {"across c": -1.06, "along c": -0.954}, "linear_strain_over_the_dopants'_density_ang3": -6.8, "gap's_further_change_eV": -0.067}, "bands": {"method": "Each method is a self-consistent run in VASP 6.6.1 (our patched build) on the structure above, with a Gaussian smearing of 0.08 eV and no spin–orbit coupling. Our own script unfolds its orbitals by projecting them on the host's Bloch states. A doped cell's band edge is where most of the weight of the host's edge state has gone, so the dopant's own states may lie in the gap beyond it. Where the dopant splits degenerate states, an edge or valley is the mean of those that fold onto one k-point of the cell. Changes are from the same cell with no dopant, and an edge's own shift is against the mean potential at the cores of the host's atoms beyond the dopant's neighbours. A share on an atom is that of the weight within all the atoms' spheres. Carriers count as free where over half of their orbital (or 35%, if that gives a whole number of them) lies on the host's few states nearest the edge, or nearly all on its nearest dozen, and the edge itself holds some. Two filled orbitals that share one such state evenly count as one. The plane waves reach 430 eV, with the PAW files Ge_GW, N_GW and Si_GW. Levels are from the doped cell's valence edge, and their ranges are over the k-points that were run. The dopant's own are the states with over a quarter of their weight on it, within the energies that were looked at.", "known_error": "Which of a dopant's carriers are bound, and its own levels, weren't checked against measurements, and one dopant in a cell can't be a mixture of charge states. Mo on 6.25% of In₂O₃'s In sites has no free electrons here in HSE06, though measured Mo-doped films have 2 to 5×10²⁰ cm⁻³. In our tests on F in ZnO and Al in Si, a cutoff of 620 eV with finer grids moved the meta-GGAs' change of gap, Fermi level and mass by at most 1%. For Al in 54 atoms of Si, a finer k-mesh moved HSE06's by 3%, 1% and under 1%. The array's shape matters. For 147 dopants in two shapes of cell, scaled to one concentration, r²SCAN's change of gap differed by a median of 0.012 eV (28% of it), and for one in ten by over 0.04 eV, or more than its own size.", "HSE06, a screened hybrid": {"k_mesh": "2×2×2, shifted off Γ", "spin": "It was started with a moment, and the array's moments are all parallel. An edge's level is the two spins' mean.", "outcome": "It gives no free carriers.", "moment_bohr_magnetons": {"cell": 1.0, "in_the_dopant's_sphere": 0.05, "in_its_neighbours'": 0.23}, "undoped_gap_eV": 0.905, "conduction_edge": {"note": "It isn't well defined, since the dopant spreads its weight over levels that lie well apart.", "split_in_the_majority_spin_between": [{"shift_eV": -1.45, "weight_percent": 16}, {"shift_eV": -0.789, "weight_percent": 8}, {"shift_eV": 0.11, "weight_percent": 50}, {"shift_eV": 0.79, "weight_percent": 19}]}, "valence_edge": {"shift_eV": -0.082, "weight_kept_percent": 79, "on_the_dopant_percent": 3.1, "split_in_the_minority_spin_between": [{"shift_eV": -0.14, "weight_percent": 47}, {"shift_eV": -0.035, "weight_percent": 32}], "minority_spin_over_majority_eV": -0.031}, "gap_between_the_cell's_filled_and_empty_bands_at_the_k_points_run_eV": 0.496, "next_valleys": [{"band": "conduction", "at": "0.33 of the way from Γ to Z", "from_the_edge_when_undoped_eV": 0.18, "change_eV": null}]}, "r²SCAN, a meta-GGA": {"k_mesh": "6×6×6, shifted off Γ", "spin": "It was started with a moment, and the array's moments are all parallel. An edge's level is the two spins' mean.", "outcome": "It gives no free carriers.", "moment_bohr_magnetons": {"cell": 1.0, "in_the_dopant's_sphere": 0.06, "in_its_neighbours'": 0.23}, "undoped_gap_eV": 0.553, "conduction_edge": {"note": "It isn't well defined, since the dopant spreads its weight over levels that lie well apart.", "split_in_the_majority_spin_between": [{"shift_eV": -1.119, "weight_percent": 19}, {"shift_eV": -0.498, "weight_percent": 9}, {"shift_eV": 0.123, "weight_percent": 46}, {"shift_eV": 0.787, "weight_percent": 18}]}, "valence_edge": {"shift_eV": -0.101, "weight_kept_percent": 75, "on_the_dopant_percent": 3.6, "split_in_the_minority_spin_between": [{"shift_eV": -0.143, "weight_percent": 45}, {"shift_eV": -0.062, "weight_percent": 30}], "minority_spin_over_majority_eV": -0.019}, "gap_between_the_cell's_filled_and_empty_bands_at_the_k_points_run_eV": 0.211, "next_valleys": [{"band": "conduction", "at": "0.33 of the way from Γ to Z", "from_the_edge_when_undoped_eV": 0.189, "change_eV": null}]}, "TASK, a meta-GGA made for band gaps": {"k_mesh": "6×6×6, shifted off Γ", "spin": "It was started with a moment, and the array's moments are all parallel. An edge's level is the two spins' mean.", "outcome": "It gives no free carriers.", "moment_bohr_magnetons": {"cell": 1.0, "in_the_dopant's_sphere": 0.06, "in_its_neighbours'": 0.28}, "undoped_gap_eV": 0.756, "gap_change_eV": 0.034, "conduction_edge": {"shift_eV": -0.072, "weight_kept_percent": 53, "on_the_dopant_percent": 4.8, "split_in_the_majority_spin_between": [{"shift_eV": -1.372, "weight_percent": 16}, {"shift_eV": -0.658, "weight_percent": 9}, {"shift_eV": 0.13, "weight_percent": 53}, {"shift_eV": 0.873, "weight_percent": 15}], "minority_spin_over_majority_eV": -0.404}, "valence_edge": {"shift_eV": -0.106, "weight_kept_percent": 78, "on_the_dopant_percent": 3.4, "split_in_the_minority_spin_between": [{"shift_eV": -0.158, "weight_percent": 46}, {"shift_eV": -0.061, "weight_percent": 31}], "minority_spin_over_majority_eV": -0.027}, "gap_between_the_cell's_filled_and_empty_bands_at_the_k_points_run_eV": 0.385, "next_valleys": [{"band": "conduction", "at": "0.33 of the way from Γ to Z", "from_the_edge_when_undoped_eV": 0.254, "change_eV": null}], "notes": ["The cell's own gap is narrower than that between these edges, since other states lie between them."]}, "LAK, a meta-GGA made for gaps and bonding": {"k_mesh": "6×6×6, shifted off Γ", "spin": "It was started with a moment, and the array's moments are all parallel. An edge's level is the two spins' mean.", "outcome": "It gives no free carriers.", "moment_bohr_magnetons": {"cell": 1.0, "in_the_dopant's_sphere": 0.06, "in_its_neighbours'": 0.26}, "undoped_gap_eV": 0.929, "gap_change_eV": -0.034, "conduction_edge": {"shift_eV": -0.107, "weight_kept_percent": 51, "on_the_dopant_percent": 6.3, "split_in_the_majority_spin_between": [{"shift_eV": -1.392, "weight_percent": 14}, {"shift_eV": -0.8, "weight_percent": 7}, {"shift_eV": 0.087, "weight_percent": 51}, {"shift_eV": 0.724, "weight_percent": 19}], "minority_spin_over_majority_eV": -0.388}, "valence_edge": {"shift_eV": -0.074, "weight_kept_percent": 80, "on_the_dopant_percent": 3.2, "split_in_the_minority_spin_between": [{"shift_eV": -0.132, "weight_percent": 49}, {"shift_eV": -0.009, "weight_percent": 30}], "minority_spin_over_majority_eV": -0.023}, "gap_between_the_cell's_filled_and_empty_bands_at_the_k_points_run_eV": 0.499, "next_valleys": [{"band": "conduction", "at": "0.33 of the way from Γ to Z", "from_the_edge_when_undoped_eV": 0.156, "change_eV": 0.047}], "impurity_bands_in_the_gap": [{"spin": "majority", "mean_eV": 0.08, "range_eV": [-0.13, 0.2], "filled_percent": 100, "on_the_dopant_percent": 12, "on_its_neighbours_percent": 36, "can_hold_electrons": 1}], "energies_looked_at_eV": [-0.7, 3.2], "notes": ["The cell's own gap is narrower than that between these edges, since other states lie between them."]}, "agreement": "The methods agree on the number of free carriers. At the undoped lattice the gap widens in TASK, and narrows in LAK."}, "run_times": ["PBEsol relaxation of a doped cell in VASP, 6 runs (64 atoms): 311 to 760 s each on 8 vCPUs (AMD EPYC, Intel Xeon).", "r²SCAN relaxation of a doped cell in VASP, 3 runs (64 atoms): 810 to 1,831 s each on 32 vCPUs (AMD EPYC).", "r²SCAN relaxation of a doped cell in VASP (32 atoms): 904 s on 16 vCPUs (AMD EPYC).", "r²SCAN relaxation of a doped cell in VASP (32 atoms): 330 s on 8 vCPUs (Intel Xeon).", "r²SCAN stress of the doped cell in VASP (32 atoms): 2,729 s on 32 vCPUs (AMD EPYC).", "r²SCAN stress of the undoped cell in VASP (32 atoms): 831 s on 16 vCPUs (Intel Xeon).", "r²SCAN bands of the doped cell in VASP (32 atoms): 912 s on 32 vCPUs (Intel Xeon).", "r²SCAN bands of the undoped cell in VASP (32 atoms): 266 s on 16 vCPUs (Intel Xeon).", "TASK bands of the doped cell in VASP (32 atoms): 1,046 s on 32 vCPUs (AMD EPYC).", "TASK bands of the undoped cell in VASP (32 atoms): 329 s on 16 vCPUs (Intel Xeon).", "LAK bands of the doped cell in VASP (32 atoms): 1,822 s on 32 vCPUs (AMD EPYC).", "LAK bands of the undoped cell in VASP (32 atoms): 446 s on 16 vCPUs (Intel Xeon).", "HSE06 bands of the doped cell in VASP (32 atoms): 794 s on 32 vCPUs (Intel Xeon).", "HSE06 bands of the undoped cell in VASP (32 atoms): 777 s on 16 vCPUs (Intel Xeon)."]}